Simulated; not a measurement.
{"material": "NiSi₂ on CdSe(0001)", "family": "semiconductors under one contact", "design": {"semiconductor": "CdSe", "face": "(0001)", "contact": "NiSi2"}, "name": "NiSi₂ on CdSe(0001)", "semiconductor": "CdSe", "semiconductor_face": "(0001)", "contact": "NiSi2", "contact_structure": "fluorite type", "contact_space_group": "Fm-3m", "spin": "none, so any magnetic order is left out", "terminating_element": null, "segregated_element": null, "method": "Periodic cells of alternating semiconductor and contact, each with two interfaces and its own orientation of the contact, which takes the strain. The learned potential PET-MAD chose each cell's endings and arrangement. Our DFT code then relaxed all but the semiconductor's middle in r²SCAN (PAW, 480 eV). A barrier joins r²SCAN's Fermi level to the bulk's HSE06 band edges through the electrostatic potential in that middle, with spin–orbit coupling in the valence edge. It is the named face's, and the interface energy is the mean of that face's and the opposite one's. The interface energy is against the bulk semiconductor and the strained contact, whose strain energy is the learned potential's, at the chemical potentials given, which are in the middle of any range that is left free, and against the pure element for any added atoms. That with no reservoir has each cell at the potentials that favour it least, of those that the two crystals allow. A relaxation has settled once its forces are under 0.12 eV/Å and the next step promises under 0.03 eV, or once they are under 0.35 eV/Å and two steps have gained under 0.03 eV.", "check_against_measurements": {"summary": "The calculated electron barriers were compared with 84 published values, for cleanly laid metals and a few silicides on 16 semiconductors, and their difference between two semiconductors under one contact was 0.42 eV off (root mean square), or 0.38 eV without two partly finished cases. Diamond, SiC, GaN and ZnO were then set aside, as their barriers had been 0.6 to 1.2 eV off in separate checks of changing the contact, and on the other eleven it was 0.30 eV off, against 0.58 eV for predicting none, with barriers that were 0.16 eV too low on average, and nearly 0.4 eV on ZnS, ZnTe and CdTe. The difference between two contacts on one III–V crystal was worse than predicting none, and so was that between two nitrides or other such compounds on Si or Ge. On Ge, counting a later comparison, six of the seven contacts that were calculated under 0.35 eV measure 0.49 to 0.60. The ordered alloys, InAs, GaSb, AlSb, AlP, BP, BAs, BeTe, CdSe, the polar faces of CdS, compound contacts on any of these but Si and Ge, hole barriers, interface energies and the effect of changing the face are unchecked.", "properties": {"electron barrier": {"bar": "missed, with an error in a change of 0.42 eV, against a bar of 0.40 and 1.50 for predicting no change, once two partly finished cases are counted", "least_change_taken_as_resolved": "0.45 eV"}}, "failed": {"a barrier's change between two contacts on one III–V crystal": "an error in a change of 0.22 eV, against a bar of 0.40 and 0.17 for predicting no change", "a barrier's change between two nitrides or other such compounds on Si or Ge": "an error in a change of 0.36 eV, against a bar of 0.40 and 0.26 for predicting no change"}}, "notes": ["on this polar face the barrier is rough, as the potential's slope in the semiconductor's middle is followed in a straight line to the face", "every interface is clean and at 0 K; the search lets the outer 3 to 4 Å of each crystal mix, which for a reactive metal can take up most or all of the contact, as that may be only 11 Å thick", "the search is short and can miss the lowest arrangement, and the barriers have no image lowering or band bending", "the k-mesh is shifted to leave out the zone's centre, so states at a band's very edge aren't sampled; a negative barrier means that the Fermi level lies in the band, and its size is rough", "VASP supplied the band edges' small steps from the k-mesh to the true extrema, and the spin–orbit shift", "the search could add or remove outer atoms, so the element that meets the contact needn't be the one that usually ends this face"], "caution": "Some of these results are doubtful; see the notes after them.", "electron_barrier_eV": 0.02, "hole_barrier_eV": 1.4, "hse06_band_gap_eV": 1.41, "interface_energy_J_per_m2": 0.97, "interface_energy_with_no_reservoir_J_per_m2": 1.66, "values_are": "means over the cells", "cells_without_a_result": 0, "barrier_standard_error_eV": 0.26, "barrier_standard_error_is": "from these cells' scatter", "chemical_potentials_against_the_elements_eV": {"Cd": -0.76, "Se": -0.76, "Ni": -0.53, "Si": -0.26}, "cells": [{"contact_face": "(111)", "contact_strains_percent": [-1.2, -1.2], "area_angstrom2": 49.1, "formula": "Cd21Ni21Se24Si36", "electron_barrier_eV": -0.16, "hole_barrier_eV": 1.58, "interface_energy_J_per_m2": 1.02, "rough_electron_barrier_at_the_opposite_face_eV": -0.05, "k_mesh": [4, 4, 1], "largest_force_eV_per_angstrom": 0.082, "relaxation_settled": true, "thickest_mixed_layer_angstrom": 0.0, "contact_atoms": 57, "contact_atoms_over_3.6_angstrom_from_the_semiconductors": 43, "structure_from_the_learned_potential": {"lattice_angstrom": [[0.0, 7.528, 0.0], [-6.519, -3.764, 0.0], [0.722, 0.024, 41.822]], "species": ["Si", "Si", "Si", "Si", "Si", "Si", "Si", "Si", "Ni", "Ni", "Ni", "Ni", "Si", "Si", "Si", "Si", "Ni", "Se", "Se", "Se", "Cd", "Cd", "Cd", "Se", "Se", "Se", "Cd", "Cd", "Cd", "Se", "Se", "Se", "Cd", "Cd", "Cd", "Se", "Se", "Se", "Cd", "Cd", "Cd", "Se", "Se", "Se", "Cd", "Cd", "Cd", "Se", "Se", "Se", "Cd", "Cd", "Cd", "Se", "Se", "Se", "Cd", "Cd", "Cd", "Se", "Se", "Se", "Ni", "Ni", "Ni", "Ni", "Si", "Si", "Si", "Si", "Si", "Si", "Si", "Si", "Ni", "Ni", "Ni", "Ni", "Si", "Si", "Si", "Si", "Si", "Si", "Si", "Si", "Ni", "Ni", "Ni", "Ni", "Si", "Si", "Si", "Si", "Si", "Si", "Si", "Si", "Ni", "Ni", "Ni", "Ni"], "cartesian_positions_angstrom": [[-5.069, 2.475, -18.597], [-5.041, -1.288, -18.602], [-1.821, 4.352, -18.596], [-1.824, 0.601, -18.591], [-0.683, 2.476, -17.176], [-0.777, 6.246, -17.016], [-3.984, 0.618, -17.022], [-3.985, 4.333, -17.019], [-5.011, -1.288, -16.322], [-1.838, 4.32, -16.311], [-5.115, 2.473, -16.297], [-1.844, 0.64, -16.299], [-6.151, 0.611, -15.57], [-6.147, -3.179, -15.567], [-2.836, -1.291, -15.429], [-3.001, 2.49, -15.273], [-0.696, 2.486, -14.924], [-2.259, -1.273, -13.003], [-4.128, 2.544, -12.933], [-0.106, 2.57, -12.626], [-6.484, 3.74, -12.144], [-4.353, 0.046, -11.98], [-2.209, 3.867, -11.701], [-6.512, 3.727, -9.435], [-4.34, 0.001, -9.329], [-2.184, 3.789, -9.118], [-6.489, -1.31, -8.426], [-2.152, 6.343, -8.389], [-4.397, 2.492, -8.396], [-6.519, -1.255, -5.757], [-2.173, 6.273, -5.757], [-4.346, 2.509, -5.757], [-4.346, 0.0, -4.877], [0.0, 0.0, -4.877], [-2.173, 3.764, -4.877], [-4.346, 0.0, -2.212], [0.0, 0.0, -2.212], [-2.173, 3.764, -2.212], [-6.519, -1.255, -1.332], [-2.173, 6.273, -1.332], [-4.346, 2.509, -1.332], [-6.519, -1.255, 1.332], [-2.173, 6.273, 1.332], [-4.346, 2.509, 1.332], [-4.346, 0.0, 2.212], [0.0, 0.0, 2.212], [-2.173, 3.764, 2.212], [-4.346, 0.0, 4.877], [0.0, 0.0, 4.877], [-2.173, 3.764, 4.877], [-6.519, -1.255, 5.757], [-2.173, 6.273, 5.757], [-4.346, 2.509, 5.757], [-6.521, -1.26, 8.402], [-2.176, 6.268, 8.57], [-4.349, 2.503, 8.401], [-2.178, 3.713, 9.275], [-6.483, 3.778, 9.277], [-4.386, 0.019, 9.281], [-2.168, 2.554, 11.799], [-5.483, -3.161, 11.798], [-5.397, 0.589, 11.803], [-0.005, 2.501, 12.97], [-3.31, 0.712, 13.025], [-6.421, 2.499, 13.024], [-3.319, 4.298, 13.025], [-1.139, 4.458, 13.767], [-1.13, 0.541, 13.768], [-4.262, -1.258, 13.769], [-4.349, 2.503, 14.005], [-0.003, 2.502, 15.223], [0.006, 6.262, 15.301], [-3.264, 0.627, 15.302], [-3.269, 4.38, 15.302], [-1.093, 4.378, 16.133], [-1.084, 0.617, 16.134], [-4.351, -1.259, 16.137], [-4.348, 2.499, 16.266], [-5.446, 0.606, 16.95], [-2.158, 2.497, 16.949], [-5.442, 4.397, 16.95], [-2.174, 6.264, 16.939], [-1.087, 0.619, 18.469], [-4.352, -1.262, 18.472], [-1.089, 4.38, 18.468], [-4.348, 2.501, 18.523], [-2.175, 6.263, 19.282], [-5.439, 4.384, 19.294], [-2.167, 2.499, 19.291], [-5.441, 0.615, 19.296], [0.002, 2.499, 20.07], [-3.261, 0.618, 20.072], [-0.004, 6.264, 20.086], [-3.261, 4.38, 20.072], [-2.178, 6.264, 21.619], [-5.432, 4.376, 21.624], [-2.173, 2.5, 21.618], [-5.434, 0.626, 21.625], [-3.262, 4.376, 22.393], [-0.012, 6.266, 22.421], [-3.262, 0.623, 22.391], [0.008, 2.499, 22.367]]}, "structure_relaxed_in_r2scan": {"lattice_angstrom": [[0.0, 7.528, 0.0], [-6.519, -3.764, 0.0], [0.716, -0.001, 41.808]], "species": ["Si", "Si", "Si", "Si", "Si", "Si", "Si", "Si", "Ni", "Ni", "Ni", "Ni", "Si", "Si", "Si", "Si", "Ni", "Se", "Se", "Se", "Cd", "Cd", "Cd", "Se", "Se", "Se", "Cd", "Cd", "Cd", "Se", "Se", "Se", "Cd", "Cd", "Cd", "Se", "Se", "Se", "Cd", "Cd", "Cd", "Se", "Se", "Se", "Cd", "Cd", "Cd", "Se", "Se", "Se", "Cd", "Cd", "Cd", "Se", "Se", "Se", "Cd", "Cd", "Cd", "Se", "Se", "Se", "Ni", "Ni", "Ni", "Ni", "Si", "Si", "Si", "Si", "Si", "Si", "Si", "Si", "Ni", "Ni", "Ni", "Ni", "Si", "Si", "Si", "Si", "Si", "Si", "Si", "Si", "Ni", "Ni", "Ni", "Ni", "Si", "Si", "Si", "Si", "Si", "Si", "Si", "Si", "Ni", "Ni", "Ni", "Ni"], "cartesian_positions_angstrom": [[-5.083, 2.48, -18.581], [-5.054, -1.283, -18.596], [-1.822, 4.349, -18.587], [-1.824, 0.617, -18.584], [-0.713, 2.479, -17.164], [-0.765, 6.246, -16.994], [-3.977, 0.623, -16.996], [-3.981, 4.332, -16.995], [-5.026, -1.284, -16.328], [-1.827, 4.33, -16.315], [-5.102, 2.474, -16.287], [-1.824, 0.628, -16.3], [-6.152, 0.606, -15.588], [-6.145, -3.172, -15.587], [-2.839, -1.293, -15.449], [-2.972, 2.486, -15.347], [-0.696, 2.489, -14.899], [-2.259, -1.274, -12.999], [-4.166, 2.533, -12.932], [-0.098, 2.565, -12.588], [-6.48, 3.728, -12.154], [-4.35, 0.047, -11.985], [-2.233, 3.853, -11.74], [-6.518, 3.73, -9.419], [-4.343, -0.001, -9.31], [-2.189, 3.788, -9.126], [-6.498, -1.308, -8.448], [-2.155, 6.338, -8.405], [-4.4, 2.497, -8.414], [-6.519, -1.255, -5.757], [-2.173, 6.273, -5.757], [-4.346, 2.509, -5.757], [-4.346, 0.0, -4.877], [0.0, 0.0, -4.877], [-2.173, 3.764, -4.877], [-4.346, 0.0, -2.212], [0.0, 0.0, -2.212], [-2.173, 3.764, -2.212], [-6.519, -1.255, -1.332], [-2.173, 6.273, -1.332], [-4.346, 2.509, -1.332], [-6.519, -1.255, 1.332], [-2.173, 6.273, 1.332], [-4.346, 2.509, 1.332], [-4.346, 0.0, 2.212], [0.0, 0.0, 2.212], [-2.173, 3.764, 2.212], [-4.346, 0.0, 4.877], [0.0, 0.0, 4.877], [-2.173, 3.764, 4.877], [-6.519, -1.255, 5.757], [-2.173, 6.273, 5.757], [-4.346, 2.509, 5.757], [-6.526, -1.247, 8.371], [-2.18, 6.275, 8.541], [-4.359, 2.518, 8.389], [-2.178, 3.726, 9.312], [-6.503, 3.796, 9.318], [-4.385, 0.022, 9.304], [-2.158, 2.574, 11.797], [-5.517, -3.159, 11.8], [-5.39, 0.578, 11.8], [-0.011, 2.505, 12.939], [-3.328, 0.728, 13.041], [-6.39, 2.483, 13.051], [-3.321, 4.306, 13.039], [-1.134, 4.456, 13.751], [-1.129, 0.535, 13.738], [-4.27, -1.246, 13.748], [-4.333, 2.518, 14.01], [0.005, 2.517, 15.206], [0.022, 6.265, 15.318], [-3.254, 0.65, 15.315], [-3.27, 4.391, 15.308], [-1.091, 4.38, 16.131], [-1.065, 0.635, 16.121], [-4.354, -1.242, 16.136], [-4.337, 2.51, 16.297], [-5.445, 0.618, 16.943], [-2.153, 2.499, 16.95], [-5.435, 4.403, 16.95], [-2.171, 6.272, 16.9], [-1.085, 0.622, 18.461], [-4.357, -1.26, 18.468], [-1.085, 4.378, 18.462], [-4.342, 2.508, 18.544], [-2.176, 6.258, 19.256], [-5.445, 4.385, 19.303], [-2.161, 2.497, 19.301], [-5.442, 0.614, 19.296], [-0.002, 2.494, 20.074], [-3.263, 0.606, 20.068], [-0.015, 6.256, 20.083], [-3.264, 4.375, 20.073], [-2.193, 6.248, 21.609], [-5.441, 4.361, 21.629], [-2.174, 2.486, 21.623], [-5.441, 0.616, 21.626], [-3.268, 4.358, 22.405], [-0.033, 6.251, 22.425], [-3.269, 0.607, 22.401], [0.008, 2.487, 22.37]]}}, {"contact_face": "(100)", "contact_strains_percent": [-1.2, -4.9], "area_angstrom2": 81.8, "formula": "Cd35Ni30Se41Si48", "electron_barrier_eV": 0.52, "hole_barrier_eV": 0.89, "interface_energy_J_per_m2": 0.75, "rough_electron_barrier_at_the_opposite_face_eV": 0.08, "k_mesh": [4, 4, 1], "largest_force_eV_per_angstrom": 0.034, "relaxation_settled": true, "thickest_mixed_layer_angstrom": 0.0, "contact_atoms": 78, "contact_atoms_over_3.6_angstrom_from_the_semiconductors": 59, "structure_from_the_learned_potential": {"lattice_angstrom": [[0.0, 7.528, 0.0], [-10.865, -3.764, 0.0], [3.887, -0.382, 39.014]], "species": ["Ni", "Ni", "Ni", "Ni", "Ni", "Ni", "Si", "Si", "Si", "Si", "Si", "Si", "Si", "Si", "Si", "Si", "Si", "Si", "Ni", "Ni", "Ni", "Ni", "Ni", "Ni", "Se", "Se", "Se", "Se", "Se", "Cd", "Cd", "Cd", "Cd", "Cd", "Se", "Se", "Se", "Se", "Se", "Cd", "Cd", "Cd", "Cd", "Cd", "Se", "Se", "Se", "Se", "Se", "Cd", "Cd", "Cd", "Cd", "Cd", "Se", "Se", "Se", "Se", "Se", "Cd", "Cd", "Cd", "Cd", "Cd", "Se", "Se", "Se", "Se", "Se", "Cd", "Cd", "Cd", "Cd", "Cd", "Se", "Se", "Se", "Se", "Se", "Cd", "Cd", "Cd", "Cd", "Cd", "Se", "Se", "Se", "Se", "Se", "Cd", "Cd", "Cd", "Cd", "Cd", "Se", "Se", "Se", "Se", "Se", "Se", "Ni", "Ni", "Ni", "Ni", "Ni", "Ni", "Si", "Si", "Si", "Si", "Si", "Si", "Si", "Si", "Si", "Si", "Si", "Si", "Ni", "Ni", "Ni", "Ni", "Ni", "Ni", "Si", "Si", "Si", "Si", "Si", "Si", "Si", "Si", "Si", "Si", "Si", "Si", "Ni", "Ni", "Ni", "Ni", "Ni", "Ni", "Si", "Si", "Si", "Si", "Si", "Si", "Si", "Si", "Si", "Si", "Si", "Si"], "cartesian_positions_angstrom": [[-6.522, 0.724, -17.783], [-6.522, 4.464, -17.782], [-2.915, 0.707, -17.731], [-10.128, 0.707, -17.731], [-10.13, -3.052, -17.732], [-2.914, 4.476, -17.728], [-6.522, -1.169, -16.502], [-10.048, -1.174, -16.323], [-2.996, 6.354, -16.32], [-2.86, 2.588, -16.287], [-10.183, 2.588, -16.288], [-6.522, 2.592, -16.319], [-1.09, 0.7, -16.234], [-1.085, 4.464, -16.233], [-8.316, 4.452, -16.239], [-4.726, 4.453, -16.237], [-4.727, 0.727, -16.234], [-8.315, 0.726, -16.233], [-0.981, 2.58, -15.023], [-1.196, 6.345, -15.021], [-8.154, -1.175, -15.013], [-4.891, -1.173, -15.011], [-8.347, 2.592, -15.014], [-4.696, 2.592, -15.015], [-6.522, -1.301, -13.137], [-0.076, 2.521, -12.836], [-2.099, 6.284, -12.835], [-8.669, 2.611, -12.704], [-4.372, 2.611, -12.705], [-4.321, 0.061, -12.078], [-8.717, 0.062, -12.074], [-2.16, 3.817, -11.849], [-0.013, 0.055, -11.849], [-6.52, 3.848, -11.827], [-4.364, -0.014, -9.402], [-8.675, -0.015, -9.399], [-2.172, 3.771, -9.222], [-0.004, 0.007, -9.222], [-6.521, 3.791, -9.208], [-10.829, -1.23, -8.398], [-6.518, -1.213, -8.393], [-8.693, 2.473, -8.408], [-2.21, 6.297, -8.398], [-4.346, 2.473, -8.408], [-10.865, -1.255, -5.757], [-6.519, -1.255, -5.757], [-8.692, 2.509, -5.757], [-2.173, 6.273, -5.757], [-4.346, 2.509, -5.757], [-8.692, 0.0, -4.877], [-4.346, 0.0, -4.877], [-6.519, 3.764, -4.877], [0.0, 0.0, -4.877], [-2.173, 3.764, -4.877], [-8.692, 0.0, -2.212], [-4.346, 0.0, -2.212], [-6.519, 3.764, -2.212], [0.0, 0.0, -2.212], [-2.173, 3.764, -2.212], [-10.865, -1.255, -1.332], [-6.519, -1.255, -1.332], [-8.692, 2.509, -1.332], [-2.173, 6.273, -1.332], [-4.346, 2.509, -1.332], [-10.865, -1.255, 1.332], [-6.519, -1.255, 1.332], [-8.692, 2.509, 1.332], [-2.173, 6.273, 1.332], [-4.346, 2.509, 1.332], [-8.692, 0.0, 2.212], [-4.346, 0.0, 2.212], [-6.519, 3.764, 2.212], [0.0, 0.0, 2.212], [-2.173, 3.764, 2.212], [-8.692, 0.0, 4.877], [-4.346, 0.0, 4.877], [-6.519, 3.764, 4.877], [0.0, 0.0, 4.877], [-2.173, 3.764, 4.877], [-10.865, -1.255, 5.757], [-6.519, -1.255, 5.757], [-8.692, 2.509, 5.757], [-2.173, 6.273, 5.757], [-4.346, 2.509, 5.757], [-10.959, -1.21, 8.424], [-6.544, -1.263, 8.419], [-8.602, 2.577, 8.422], [-2.114, 6.271, 8.421], [-4.368, 2.587, 8.415], [-4.318, 0.031, 8.984], [-8.786, 0.048, 9.148], [-10.749, 3.819, 9.29], [-2.29, 3.845, 9.548], [-6.444, 3.861, 9.61], [-4.406, 4.11, 11.612], [-8.292, 4.105, 11.649], [-0.571, 4.102, 11.664], [-1.145, 0.327, 11.689], [-7.814, 0.323, 11.687], [-4.557, 0.321, 11.704], [-4.459, 2.217, 13.098], [-0.823, 2.211, 13.104], [-8.091, 2.206, 13.094], [-0.846, 5.977, 13.111], [-8.072, -1.545, 13.106], [-4.463, 5.978, 13.114], [-8.072, 4.093, 14.32], [-0.833, 4.093, 14.334], [-4.456, 4.093, 14.34], [-0.819, 0.332, 14.345], [-8.084, 0.332, 14.35], [-4.452, 0.335, 14.365], [-2.642, 2.221, 14.432], [-9.892, 2.214, 14.439], [-6.274, 2.223, 14.435], [-9.882, -1.552, 14.442], [-2.649, 5.97, 14.444], [-6.271, -1.56, 14.447], [-6.272, 0.334, 15.8], [-2.632, 0.334, 15.802], [-9.866, 4.093, 15.807], [-9.887, 0.333, 15.808], [-6.271, 4.093, 15.811], [-2.643, 4.092, 15.81], [-6.269, 2.212, 17.117], [-9.871, 2.212, 17.118], [-2.635, 5.976, 17.109], [-6.27, -1.552, 17.117], [-9.872, -1.553, 17.115], [-2.635, 2.212, 17.114], [-4.454, 4.092, 17.195], [-8.069, 4.092, 17.221], [-0.817, 0.33, 17.194], [-4.452, 0.331, 17.189], [-8.073, 0.33, 17.213], [-0.825, 4.092, 17.198], [-8.073, -1.551, 18.561], [-0.816, 2.211, 18.532], [-4.456, 2.21, 18.529], [-8.067, 2.208, 18.563], [-0.818, 5.976, 18.534], [-4.456, 5.977, 18.53], [-8.067, 4.092, 19.924], [-0.814, 0.333, 19.882], [-4.453, 0.333, 19.881], [-8.067, 0.327, 19.927], [-0.814, 4.087, 19.883], [-4.454, 4.087, 19.88], [-6.252, -1.553, 19.973], [-9.88, -1.554, 19.983], [-2.635, 2.211, 19.935], [-6.254, 2.209, 19.98], [-9.883, 2.209, 19.975], [-2.636, 5.975, 19.919]]}, "structure_relaxed_in_r2scan": {"lattice_angstrom": [[0.0, 7.528, 0.0], [-10.865, -3.764, 0.0], [3.881, -0.366, 39.052]], "species": ["Ni", "Ni", "Ni", "Ni", "Ni", "Ni", "Si", "Si", "Si", "Si", "Si", "Si", "Si", "Si", "Si", "Si", "Si", "Si", "Ni", "Ni", "Ni", "Ni", "Ni", "Ni", "Se", "Se", "Se", "Se", "Se", "Cd", "Cd", "Cd", "Cd", "Cd", "Se", "Se", "Se", "Se", "Se", "Cd", "Cd", "Cd", "Cd", "Cd", "Se", "Se", "Se", "Se", "Se", "Cd", "Cd", "Cd", "Cd", "Cd", "Se", "Se", "Se", "Se", "Se", "Cd", "Cd", "Cd", "Cd", "Cd", "Se", "Se", "Se", "Se", "Se", "Cd", "Cd", "Cd", "Cd", "Cd", "Se", "Se", "Se", "Se", "Se", "Cd", "Cd", "Cd", "Cd", "Cd", "Se", "Se", "Se", "Se", "Se", "Cd", "Cd", "Cd", "Cd", "Cd", "Se", "Se", "Se", "Se", "Se", "Se", "Ni", "Ni", "Ni", "Ni", "Ni", "Ni", "Si", "Si", "Si", "Si", "Si", "Si", "Si", "Si", "Si", "Si", "Si", "Si", "Ni", "Ni", "Ni", "Ni", "Ni", "Ni", "Si", "Si", "Si", "Si", "Si", "Si", "Si", "Si", "Si", "Si", "Si", "Si", "Ni", "Ni", "Ni", "Ni", "Ni", "Ni", "Si", "Si", "Si", "Si", "Si", "Si", "Si", "Si", "Si", "Si", "Si", "Si"], "cartesian_positions_angstrom": [[-6.524, 0.717, -17.796], [-6.519, 4.449, -17.794], [-2.914, 0.698, -17.776], [-10.126, 0.698, -17.769], [-10.133, -3.068, -17.775], [-2.91, 4.458, -17.77], [-6.52, -1.177, -16.524], [-10.047, -1.185, -16.358], [-2.997, 6.343, -16.36], [-2.845, 2.576, -16.308], [-10.199, 2.577, -16.306], [-6.521, 2.578, -16.293], [-1.093, 0.689, -16.269], [-1.084, 4.454, -16.257], [-8.333, 4.437, -16.266], [-4.709, 4.437, -16.256], [-4.715, 0.721, -16.257], [-8.326, 0.721, -16.245], [-0.959, 2.563, -15.051], [-1.222, 6.338, -15.05], [-8.154, -1.196, -15.042], [-4.887, -1.186, -15.041], [-8.375, 2.589, -15.03], [-4.666, 2.579, -15.03], [-6.518, -1.272, -13.146], [-0.083, 2.544, -12.837], [-2.091, 6.306, -12.836], [-8.666, 2.612, -12.697], [-4.375, 2.615, -12.696], [-4.312, 0.076, -12.066], [-8.723, 0.072, -12.067], [-2.172, 3.84, -11.845], [-0.001, 0.077, -11.847], [-6.521, 3.865, -11.846], [-4.365, -0.012, -9.381], [-8.675, -0.013, -9.382], [-2.172, 3.774, -9.206], [-0.004, 0.01, -9.209], [-6.521, 3.792, -9.208], [-10.829, -1.228, -8.404], [-6.52, -1.217, -8.396], [-8.692, 2.477, -8.417], [-2.211, 6.3, -8.404], [-4.35, 2.478, -8.417], [-10.865, -1.255, -5.757], [-6.519, -1.255, -5.757], [-8.692, 2.509, -5.757], [-2.173, 6.273, -5.757], [-4.346, 2.509, -5.757], [-8.692, 0.0, -4.877], [-4.346, 0.0, -4.877], [-6.519, 3.764, -4.877], [0.0, 0.0, -4.877], [-2.173, 3.764, -4.877], [-8.692, 0.0, -2.212], [-4.346, 0.0, -2.212], [-6.519, 3.764, -2.212], [0.0, 0.0, -2.212], [-2.173, 3.764, -2.212], [-10.865, -1.255, -1.332], [-6.519, -1.255, -1.332], [-8.692, 2.509, -1.332], [-2.173, 6.273, -1.332], [-4.346, 2.509, -1.332], [-10.865, -1.255, 1.332], [-6.519, -1.255, 1.332], [-8.692, 2.509, 1.332], [-2.173, 6.273, 1.332], [-4.346, 2.509, 1.332], [-8.692, 0.0, 2.212], [-4.346, 0.0, 2.212], [-6.519, 3.764, 2.212], [0.0, 0.0, 2.212], [-2.173, 3.764, 2.212], [-8.692, 0.0, 4.877], [-4.346, 0.0, 4.877], [-6.519, 3.764, 4.877], [0.0, 0.0, 4.877], [-2.173, 3.764, 4.877], [-10.865, -1.255, 5.757], [-6.519, -1.255, 5.757], [-8.692, 2.509, 5.757], [-2.173, 6.273, 5.757], [-4.346, 2.509, 5.757], [-10.97, -1.224, 8.415], [-6.551, -1.277, 8.412], [-8.595, 2.558, 8.414], [-2.096, 6.256, 8.414], [-4.367, 2.569, 8.41], [-4.312, 0.0, 8.966], [-8.797, 0.026, 9.157], [-10.726, 3.809, 9.309], [-2.301, 3.83, 9.571], [-6.439, 3.838, 9.626], [-4.406, 4.115, 11.626], [-8.292, 4.108, 11.649], [-0.56, 4.1, 11.664], [-1.161, 0.333, 11.68], [-7.781, 0.326, 11.69], [-4.564, 0.331, 11.717], [-4.455, 2.231, 13.094], [-0.814, 2.215, 13.09], [-8.094, 2.216, 13.08], [-0.834, 5.98, 13.089], [-8.07, -1.551, 13.096], [-4.452, 5.972, 13.108], [-8.068, 4.093, 14.334], [-0.836, 4.097, 14.336], [-4.457, 4.097, 14.356], [-0.812, 0.334, 14.34], [-8.089, 0.334, 14.34], [-4.448, 0.339, 14.353], [-2.634, 2.223, 14.407], [-9.89, 2.214, 14.421], [-6.275, 2.228, 14.412], [-9.879, -1.552, 14.419], [-2.637, 5.972, 14.424], [-6.267, -1.562, 14.426], [-6.271, 0.336, 15.792], [-2.63, 0.333, 15.796], [-9.871, 4.089, 15.809], [-9.891, 0.335, 15.807], [-6.27, 4.094, 15.819], [-2.641, 4.099, 15.81], [-6.267, 2.211, 17.12], [-9.875, 2.211, 17.128], [-2.64, 5.981, 17.114], [-6.274, -1.546, 17.119], [-9.881, -1.551, 17.116], [-2.638, 2.214, 17.106], [-4.454, 4.094, 17.19], [-8.073, 4.093, 17.213], [-0.822, 0.331, 17.191], [-4.453, 0.335, 17.182], [-8.078, 0.333, 17.202], [-0.83, 4.095, 17.194], [-8.083, -1.547, 18.55], [-0.83, 2.211, 18.527], [-4.447, 2.214, 18.524], [-8.064, 2.208, 18.555], [-0.824, 5.978, 18.536], [-4.459, 5.98, 18.527], [-8.074, 4.095, 19.925], [-0.828, 0.338, 19.895], [-4.457, 0.339, 19.895], [-8.071, 0.33, 19.935], [-0.823, 4.088, 19.897], [-4.456, 4.09, 19.895], [-6.262, -1.548, 19.968], [-9.891, -1.55, 19.976], [-2.641, 2.215, 19.948], [-6.253, 2.21, 19.975], [-9.884, 2.21, 19.97], [-2.642, 5.98, 19.927]]}}, {"contact_face": "(110)", "contact_strains_percent": [0.9, -1.2], "area_angstrom2": 81.8, "formula": "Cd35Ni30Se41Si51", "electron_barrier_eV": -0.31, "hole_barrier_eV": 1.73, "interface_energy_J_per_m2": 1.14, "rough_electron_barrier_at_the_opposite_face_eV": 0.4, "k_mesh": [4, 4, 1], "largest_force_eV_per_angstrom": 0.049, "relaxation_settled": true, "thickest_mixed_layer_angstrom": 0.3, "contact_atoms": 81, "contact_atoms_over_3.6_angstrom_from_the_semiconductors": 51, "structure_from_the_learned_potential": {"lattice_angstrom": [[0.0, 7.528, 0.0], [-10.865, -3.764, 0.0], [-3.35, -1.794, 40.017]], "species": ["Ni", "Ni", "Ni", "Ni", "Si", "Si", "Si", "Si", "Si", "Si", "Si", "Si", "Si", "Si", "Si", "Si", "Si", "Si", "Ni", "Si", "Ni", "Ni", "Ni", "Ni", "Se", "Se", "Se", "Se", "Se", "Cd", "Cd", "Cd", "Cd", "Cd", "Se", "Se", "Se", "Se", "Se", "Cd", "Cd", "Cd", "Cd", "Cd", "Se", "Se", "Se", "Se", "Se", "Cd", "Cd", "Cd", "Cd", "Cd", "Se", "Se", "Se", "Se", "Se", "Cd", "Cd", "Cd", "Cd", "Cd", "Se", "Se", "Se", "Se", "Se", "Cd", "Cd", "Cd", "Cd", "Cd", "Se", "Se", "Se", "Se", "Se", "Cd", "Cd", "Cd", "Cd", "Cd", "Se", "Se", "Se", "Se", "Se", "Cd", "Cd", "Cd", "Cd", "Cd", "Se", "Se", "Se", "Se", "Se", "Si", "Se", "Si", "Ni", "Ni", "Ni", "Ni", "Ni", "Si", "Si", "Si", "Ni", "Si", "Si", "Si", "Si", "Si", "Si", "Si", "Ni", "Ni", "Ni", "Si", "Si", "Si", "Si", "Si", "Si", "Si", "Si", "Ni", "Ni", "Ni", "Ni", "Si", "Si", "Si", "Si", "Si", "Si", "Si", "Si", "Ni", "Ni", "Ni", "Ni", "Si", "Si", "Si", "Si", "Si", "Si", "Si", "Si", "Ni", "Ni", "Ni", "Ni"], "cartesian_positions_angstrom": [[-3.323, 0.98, -17.406], [-3.404, 4.745, -17.364], [-8.885, -2.827, -17.352], [-8.824, 0.968, -17.344], [-7.455, 2.854, -17.176], [-2.021, 6.599, -17.191], [-1.995, 2.874, -17.189], [-7.466, -0.943, -17.131], [-10.25, 2.817, -17.161], [-10.22, -0.911, -17.153], [-4.754, 2.8, -17.09], [-4.796, -0.79, -16.965], [-4.664, 4.761, -15.378], [-2.206, 0.989, -15.392], [-7.496, 0.977, -15.343], [-2.195, 4.691, -15.349], [-10.154, -2.855, -15.322], [-10.034, 0.986, -15.312], [-4.562, 1.086, -15.344], [-7.717, 4.682, -15.292], [-6.199, 2.954, -15.311], [-0.761, 6.578, -15.277], [-0.666, 2.838, -15.252], [-6.288, -1.022, -15.192], [-4.551, 2.369, -13.218], [-1.914, 6.315, -12.954], [-0.038, 2.55, -12.848], [-6.507, -1.222, -12.795], [-8.729, 2.564, -12.646], [-2.328, 3.724, -12.155], [-4.224, -0.057, -12.101], [-6.547, 3.751, -11.912], [-8.698, 0.085, -11.866], [-10.78, -3.678, -11.71], [-2.231, 3.774, -9.451], [-4.324, 0.005, -9.409], [-6.46, 3.769, -9.266], [-8.696, -0.023, -9.227], [-0.028, 0.03, -9.112], [-10.94, -1.177, -8.406], [-6.472, -1.242, -8.414], [-8.652, 2.519, -8.423], [-2.23, 6.239, -8.413], [-4.307, 2.478, -8.406], [-10.865, -1.255, -5.757], [-6.519, -1.255, -5.757], [-8.692, 2.509, -5.757], [-2.173, 6.273, -5.757], [-4.346, 2.509, -5.757], [-8.692, 0.0, -4.877], [-4.346, 0.0, -4.877], [-6.519, 3.764, -4.877], [0.0, 0.0, -4.877], [-2.173, 3.764, -4.877], [-8.692, 0.0, -2.212], [-4.346, 0.0, -2.212], [-6.519, 3.764, -2.212], [0.0, 0.0, -2.212], [-2.173, 3.764, -2.212], [-10.865, -1.255, -1.332], [-6.519, -1.255, -1.332], [-8.692, 2.509, -1.332], [-2.173, 6.273, -1.332], [-4.346, 2.509, -1.332], [-10.865, -1.255, 1.332], [-6.519, -1.255, 1.332], [-8.692, 2.509, 1.332], [-2.173, 6.273, 1.332], [-4.346, 2.509, 1.332], [-8.692, 0.0, 2.212], [-4.346, 0.0, 2.212], [-6.519, 3.764, 2.212], [0.0, 0.0, 2.212], [-2.173, 3.764, 2.212], [-8.692, 0.0, 4.877], [-4.346, 0.0, 4.877], [-6.519, 3.764, 4.877], [0.0, 0.0, 4.877], [-2.173, 3.764, 4.877], [-10.865, -1.255, 5.757], [-6.519, -1.255, 5.757], [-8.692, 2.509, 5.757], [-2.173, 6.273, 5.757], [-4.346, 2.509, 5.757], [-10.827, -1.386, 8.413], [-6.528, -1.266, 8.368], [-8.698, 2.538, 8.531], [-2.216, 6.314, 8.481], [-4.291, 2.487, 8.436], [-2.091, 3.788, 9.075], [-8.701, -0.01, 9.156], [-6.452, 3.766, 9.228], [-4.411, -0.043, 9.375], [-0.054, 7.459, 9.569], [-1.486, 2.815, 11.648], [-5.477, 0.944, 11.67], [-5.452, 4.854, 11.686], [-8.678, -0.782, 11.79], [-0.155, 6.794, 12.148], [-6.515, -0.86, 12.773], [-7.957, 2.915, 13.126], [-2.295, -0.797, 13.326], [-9.514, 1.046, 13.338], [-3.814, 5.044, 13.352], [-9.558, -2.779, 13.363], [-3.866, 0.85, 13.37], [-5.233, 2.98, 13.362], [-10.778, -0.837, 13.418], [-2.918, 2.944, 13.459], [-5.353, 4.751, 15.083], [-6.663, -0.82, 15.042], [-5.371, 1.156, 15.094], [-8.134, -2.617, 15.14], [-10.796, 1.098, 15.171], [-8.123, 0.984, 15.144], [-2.608, 4.898, 15.188], [-2.62, 0.992, 15.188], [-10.806, -2.735, 15.202], [-1.367, 2.941, 15.231], [-6.841, 2.954, 15.262], [-1.258, 6.708, 15.411], [-2.693, -0.82, 17.136], [-8.031, -0.823, 16.997], [-2.684, 2.942, 17.093], [-8.129, 2.947, 17.06], [-10.748, 2.942, 17.152], [-5.394, -0.822, 16.976], [-10.828, -0.818, 17.047], [-5.418, 2.946, 17.033], [-4.043, 1.074, 17.099], [-9.434, 1.025, 17.129], [-4.038, 4.812, 17.1], [-9.436, -2.665, 17.149], [-5.39, 1.064, 18.976], [-10.802, 1.052, 19.006], [-5.39, 4.819, 18.971], [-10.795, -2.698, 19.026], [-2.672, 1.063, 18.986], [-8.093, 1.054, 19.003], [-2.668, 4.819, 18.985], [-8.097, -2.698, 19.026], [-6.756, 2.942, 18.941], [-1.297, 6.707, 19.001], [-6.726, -0.822, 18.924], [-1.298, 2.939, 18.961], [-8.111, 2.935, 20.873], [-2.694, -0.825, 20.857], [-8.09, -0.821, 20.857], [-2.662, 2.938, 20.854], [-5.401, 2.945, 20.844], [-10.806, 2.942, 20.901], [-5.364, -0.826, 20.816], [-10.806, -0.826, 20.875], [-9.446, -2.701, 20.965], [-4.026, 1.071, 20.888], [-9.452, 1.053, 20.911], [-4.026, 4.808, 20.877]]}, "structure_relaxed_in_r2scan": {"lattice_angstrom": [[0.0, 7.528, 0.0], [-10.865, -3.764, 0.0], [-3.346, -1.799, 40.017]], "species": ["Ni", "Ni", "Ni", "Ni", "Si", "Si", "Si", "Si", "Si", "Si", "Si", "Si", "Si", "Si", "Si", "Si", "Si", "Si", "Ni", "Si", "Ni", "Ni", "Ni", "Ni", "Se", "Se", "Se", "Se", "Se", "Cd", "Cd", "Cd", "Cd", "Cd", "Se", "Se", "Se", "Se", "Se", "Cd", "Cd", "Cd", "Cd", "Cd", "Se", "Se", "Se", "Se", "Se", "Cd", "Cd", "Cd", "Cd", "Cd", "Se", "Se", "Se", "Se", "Se", "Cd", "Cd", "Cd", "Cd", "Cd", "Se", "Se", "Se", "Se", "Se", "Cd", "Cd", "Cd", "Cd", "Cd", "Se", "Se", "Se", "Se", "Se", "Cd", "Cd", "Cd", "Cd", "Cd", "Se", "Se", "Se", "Se", "Se", "Cd", "Cd", "Cd", "Cd", "Cd", "Se", "Se", "Se", "Se", "Se", "Si", "Se", "Si", "Ni", "Ni", "Ni", "Ni", "Ni", "Si", "Si", "Si", "Ni", "Si", "Si", "Si", "Si", "Si", "Si", "Si", "Ni", "Ni", "Ni", "Si", "Si", "Si", "Si", "Si", "Si", "Si", "Si", "Ni", "Ni", "Ni", "Ni", "Si", "Si", "Si", "Si", "Si", "Si", "Si", "Si", "Ni", "Ni", "Ni", "Ni", "Si", "Si", "Si", "Si", "Si", "Si", "Si", "Si", "Ni", "Ni", "Ni", "Ni"], "cartesian_positions_angstrom": [[-3.334, 0.999, -17.417], [-3.398, 4.761, -17.39], [-8.888, -2.82, -17.375], [-8.823, 0.962, -17.377], [-7.466, 2.858, -17.192], [-2.03, 6.614, -17.22], [-1.999, 2.892, -17.192], [-7.466, -0.937, -17.136], [-10.243, 2.819, -17.174], [-10.221, -0.909, -17.164], [-4.751, 2.829, -17.11], [-4.798, -0.786, -16.987], [-4.646, 4.802, -15.387], [-2.167, 0.995, -15.434], [-7.549, 0.986, -15.349], [-2.189, 4.698, -15.356], [-10.154, -2.844, -15.341], [-10.047, 0.99, -15.342], [-4.518, 1.133, -15.316], [-7.731, 4.7, -15.318], [-6.2, 2.976, -15.334], [-0.756, 6.589, -15.316], [-0.671, 2.845, -15.267], [-6.283, -1.0, -15.192], [-4.511, 2.335, -13.19], [-1.934, 6.287, -12.91], [-0.068, 2.539, -12.82], [-6.493, -1.243, -12.77], [-8.716, 2.518, -12.583], [-2.335, 3.717, -12.138], [-4.215, -0.08, -12.073], [-6.539, 3.736, -11.945], [-8.708, 0.023, -11.874], [-10.787, -3.69, -11.744], [-2.226, 3.768, -9.421], [-4.325, 0.0, -9.374], [-6.458, 3.761, -9.271], [-8.696, -0.031, -9.21], [-0.022, 0.022, -9.118], [-10.934, -1.192, -8.42], [-6.478, -1.254, -8.43], [-8.652, 2.514, -8.451], [-2.219, 6.237, -8.429], [-4.31, 2.477, -8.416], [-10.865, -1.255, -5.757], [-6.519, -1.255, -5.757], [-8.692, 2.509, -5.757], [-2.173, 6.273, -5.757], [-4.346, 2.509, -5.757], [-8.692, 0.0, -4.877], [-4.346, 0.0, -4.877], [-6.519, 3.764, -4.877], [0.0, 0.0, -4.877], [-2.173, 3.764, -4.877], [-8.692, 0.0, -2.212], [-4.346, 0.0, -2.212], [-6.519, 3.764, -2.212], [0.0, 0.0, -2.212], [-2.173, 3.764, -2.212], [-10.865, -1.255, -1.332], [-6.519, -1.255, -1.332], [-8.692, 2.509, -1.332], [-2.173, 6.273, -1.332], [-4.346, 2.509, -1.332], [-10.865, -1.255, 1.332], [-6.519, -1.255, 1.332], [-8.692, 2.509, 1.332], [-2.173, 6.273, 1.332], [-4.346, 2.509, 1.332], [-8.692, 0.0, 2.212], [-4.346, 0.0, 2.212], [-6.519, 3.764, 2.212], [0.0, 0.0, 2.212], [-2.173, 3.764, 2.212], [-8.692, 0.0, 4.877], [-4.346, 0.0, 4.877], [-6.519, 3.764, 4.877], [0.0, 0.0, 4.877], [-2.173, 3.764, 4.877], [-10.865, -1.255, 5.757], [-6.519, -1.255, 5.757], [-8.692, 2.509, 5.757], [-2.173, 6.273, 5.757], [-4.346, 2.509, 5.757], [-10.833, -1.377, 8.392], [-6.535, -1.26, 8.364], [-8.7, 2.55, 8.518], [-2.221, 6.321, 8.469], [-4.295, 2.502, 8.422], [-2.094, 3.796, 9.12], [-8.708, -0.0, 9.181], [-6.461, 3.765, 9.266], [-4.413, -0.03, 9.378], [-0.062, 7.472, 9.591], [-1.489, 2.796, 11.638], [-5.499, 0.93, 11.67], [-5.465, 4.828, 11.7], [-8.718, -0.809, 11.795], [-0.19, 6.763, 12.162], [-6.562, -0.872, 12.776], [-7.975, 2.911, 13.121], [-2.325, -0.813, 13.364], [-9.539, 1.063, 13.336], [-3.826, 5.014, 13.383], [-9.577, -2.801, 13.377], [-3.878, 0.862, 13.391], [-5.238, 2.96, 13.32], [-10.786, -0.842, 13.434], [-2.919, 2.936, 13.474], [-5.368, 4.762, 15.107], [-6.678, -0.806, 15.038], [-5.382, 1.151, 15.117], [-8.129, -2.621, 15.137], [-10.797, 1.087, 15.186], [-8.124, 1.006, 15.132], [-2.58, 4.894, 15.204], [-2.597, 0.992, 15.198], [-10.8, -2.732, 15.228], [-1.36, 2.937, 15.23], [-6.835, 2.961, 15.242], [-1.237, 6.708, 15.412], [-2.692, -0.822, 17.131], [-8.03, -0.816, 16.996], [-2.68, 2.938, 17.089], [-8.127, 2.944, 17.049], [-10.728, 2.952, 17.158], [-5.385, -0.817, 16.959], [-10.822, -0.812, 17.045], [-5.407, 2.955, 17.022], [-4.04, 1.073, 17.096], [-9.429, 1.025, 17.126], [-4.03, 4.815, 17.096], [-9.42, -2.652, 17.153], [-5.394, 1.074, 18.965], [-10.802, 1.053, 18.996], [-5.392, 4.813, 18.963], [-10.79, -2.692, 19.022], [-2.657, 1.074, 18.973], [-8.083, 1.058, 18.996], [-2.651, 4.831, 18.971], [-8.083, -2.682, 19.024], [-6.76, 2.946, 18.914], [-1.287, 6.72, 18.984], [-6.706, -0.815, 18.903], [-1.294, 2.944, 18.932], [-8.109, 2.94, 20.86], [-2.69, -0.815, 20.84], [-8.088, -0.817, 20.843], [-2.65, 2.945, 20.835], [-5.399, 2.96, 20.826], [-10.802, 2.948, 20.896], [-5.357, -0.815, 20.809], [-10.807, -0.819, 20.852], [-9.442, -2.698, 20.949], [-4.025, 1.087, 20.864], [-9.452, 1.059, 20.888], [-4.016, 4.815, 20.851]]}}], "notes_on_the_results": {"notes": ["in cells 1, 2 and 3 the two interfaces together are rich in the semiconductor's anions, as the search could choose among a face's endings and add atoms; a real contact with fewer to draw on could have another barrier", "at electron barriers under 0.16 eV the Fermi level is inside r²SCAN's own conduction band, whose electrons may hold the barrier up", "the search could add or remove atoms at the chemical potentials given, as if from a reservoir, and the interface energy includes what that gained; had the two crystals been their only source, with pure elements left over, the same cells would give 1.66 J/m², or less if those elements reacted in turn", "the calculated gap is 0.2 to 0.4 eV narrower than the measured one"]}, "run_times": ["structure search with the learned potential PET-MAD, 3 runs (102 to 157 atoms): 642 to 800 s each on 16 vCPUs (AMD EPYC, Intel Xeon).", "r²SCAN relaxation in our DFT code, 3 runs (102 to 157 atoms): 157 to 305 s each on 16 vCPUs (AMD EPYC).", "r²SCAN single point in our DFT code (102 atoms): 319 s on 16 vCPUs (AMD EPYC).", "r²SCAN single point in our DFT code, 2 runs (154 to 157 atoms): 204 to 212 s each on 60 vCPUs (AMD EPYC)."]}